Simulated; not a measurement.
{"formula": "Na2InCl5", "space_group": "Cmcm", "property": "effective masses", "method": {"name": "r²SCAN+rVV10 without spin–orbit coupling or phonons, as the bare bands' conductivity masses, averaged over each edge's carriers at 300 K", "program": "The DFT code and BoltzTraP2 26.3.1", "known_error": "In our tests against HSE06 with spin–orbit coupling, r²SCAN's mean masses were 8% off for the electrons of 12 semiconductors and 13% off for the holes of nine, which were mostly too light."}, "notes": ["A carrier's mass is the harmonic mean over directions.", "The distance to the next band is the least at one k-point, among the states within 0.1 eV of the edge.", "Values are capped at 50 mₑ. A heavier mass is only rough, and the interpolation's noise can make it far too light.", "Coordinates of k are in the reciprocal axes of the conventional cell.", "The remaining notes are on the crystal's structure and ground state.", "The gap of a halide in r²SCAN+rVV10 is typically 25 to 35% too narrow, by our tests."], "values": {"electron_mass_mₑ": 0.68, "electron_masses_by_direction_mₑ": {"along a": 0.58, "along c": 0.6, "along b": 0.98}, "electron_density_of_states_mass_mₑ": 0.66, "effective_density_of_conduction_states_at_300_K_per_cm3": 1.4e+19, "conduction_bottom_at": "Γ", "distance_to_the_next_conduction_band_eV": 0.35, "hole_mass_mₑ": 1.5, "hole_masses_by_direction_mₑ": {"along c": 0.52, "along b": 8.6, "along a": "over 50"}, "hole_density_of_states_mass_mₑ": 4.5, "effective_density_of_valence_states_at_300_K_per_cm3": 2.4e+20, "valence_top_at": "zone-boundary point k = (0, 1, 0)", "distance_to_the_next_valence_band_eV": 0.11}, "structure": {"cell": {"a": 5.311, "b": 13.129, "c": 12.726}, "sites": [["Na", "8f", 0, 0.1533, 0.0711], ["In", "4c", 0, 0.8142, 0.25], ["Cl", "4c", 0, 0.2867, 0.25], ["Cl", "8f", 0, 0.0535, 0.6155], ["Cl", "8f", 0, 0.3149, 0.6037]], "relaxed_in": "r²SCAN+rVV10", "starting_structure": "a calculated one from the Alexandria database"}, "ground_state": {"method": "r²SCAN+rVV10", "program": "dft", "energy_above_hull_meV_per_atom": 55, "magnetic_order": "none"}, "notes_on_the_results": {"notes": ["Holes, whose edge lies at the zone-boundary point k = (0, 1, 0): 0.52 mₑ along c, 8.55 along b and 54 along a, with a harmonic mean of 1.47. Their density-of-states mass, with all bands and valleys, is 4.52 mₑ. At the edge's own wavevector, the next band lies 0.37 eV lower. Among the states within 0.1 eV of the edge, that vertical distance falls to about 0.11 eV."]}, "run_times": {"this_property": ["r²SCAN+rVV10 single point with band energies, 5 runs (16 atoms, 24 k-points): from 6 s (bands at 34 k-points) to 52 s (bands at 254 k-points) on 16 vCPUs, summing to 98 s.", "r²SCAN+rVV10 single point with band energies (16 atoms, 24 k-points, bands at 4 k-points): 21 s on 4 vCPUs (Intel Xeon).", "BoltzTraP2, band interpolation and Boltzmann transport (16 atoms, 9 bands, 462 irreducible k-points): 16 s on 4 vCPUs (AMD EPYC).", "Together these used 29 vCPU-minutes."]}}